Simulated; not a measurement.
{"formula": "WMoTe2Se2", "space_group": "P3m1", "property": "Bader charges", "method": {"name": "r²SCAN+rVV10, with Bader's analysis of the density", "program": "our DFT code", "known_error": "In our tests on over 100 crystals, our DFT code's and VASP's mean charges of an element differed by 0.01 e in the median, and by about 0.3 e at most, in perchlorates, where our DFT code's match a calculation with all the electrons."}, "notes": ["A Bader charge is not an oxidation state: in a salt it's usually smaller, and in an alloy it also counts how the atoms share the space.", "Our own script averages the atoms' charges, and gives any maximum of the density on a bond between two like atoms of a non-metal or metalloid to those atoms.", "The values leave out spin–orbit coupling.", "The remaining notes are on the crystal's structure and ground state.", "Without spin–orbit coupling, a narrow gap in r²SCAN+rVV10 of a compound of Sb, Te, Hg or Tl can be too wide as well as too narrow."], "caution": "The crystal's structure or ground state is in some doubt; see the notes after the results.", "values": {"mean_charges_e": {"W": 0.95, "Mo": 0.87, "Te": -0.34, "Se": -0.58}, "mean_basin_volumes_Å3": {"W": 15.5, "Mo": 15.0, "Te": 28.8, "Se": 25.2}}, "structure": {"cell": {"a": 3.419, "c": 13.681}, "sites": [["W", "1a", 0, 0, 0], ["Mo", "1b", "1/3", "2/3", 0.4687], ["Te", "1a", 0, 0, 0.6041], ["Te", "1b", "1/3", "2/3", 0.8643], ["Se", "1a", 0, 0, 0.3513], ["Se", "1b", "1/3", "2/3", 0.1178]], "relaxed_in": "r²SCAN+rVV10", "starting_structure": "a calculated one from the Alexandria database"}, "ground_state": {"method": "r²SCAN+rVV10", "program": "our DFT code", "energy_above_hull_meV_per_atom": 52, "magnetic_order": "none"}, "notes_on_the_results": {"notes": ["The remaining notes are on the crystal's structure and ground state.", "Another structure of this formula, one from the Materials Project in space group P-3m1, lies 18 meV per atom below the crystal."]}, "run_times": {"this_property": ["Our DFT code, r²SCAN+rVV10 single point with Bader charges (6 atoms, 288 k-points): 20 s on 4 vCPUs (AMD EPYC)."]}}